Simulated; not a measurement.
{"formula": "KLiFeCl4", "space_group": "P2_1", "property": "electric field gradients and quadrupole couplings", "method": {"name": "r²SCAN+U+rVV10 (U = 2.5 eV on Fe)", "program": "dft", "known_error": "In our tests on 74 crystals, none a known magnet or with a U, 83 quadrupole couplings lay typically 10% from the measured ones, but small ones can be far off, and in four salts with nearly degenerate d orbitals Fe's Mössbauer splittings were mostly 1.6 to 3 times too large."}, "notes": ["The gradients are for atoms at rest. Vzz is the tensor's principal value of largest size. A coupling is the size of eQVzz/h, for the isotope's tabulated quadrupole moment Q (Stone, IAEA, INDC(NDS)-0833, 2021). A site's number counts its element's sites in the structure's order.", "The gradients are those of the magnetic state, whose order, uneven filling of the orbitals or slight distortion can give a site a gradient or an asymmetry that the structure's symmetry forbids. Where it makes a site's atoms differ, the largest is given. An NQR line leaves out the hyperfine field of that order, which would split it.", "The remaining notes are on the crystal's structure and ground state.", "In our tests on five chlorides and bromides, the gap in r²SCAN with a U was up to 1.5 eV too narrow.", "r²SCAN+U+rVV10 can choose the wrong magnetic order, or give one to a crystal that really has none.", "With a U, an order of the d orbitals can distort a crystal far more than it really does."], "caution": "The crystal's structure or ground state is in some doubt; see the notes after the results.", "structure": {"cell": {"a": 6.053, "b": 6.176, "c": 8.775, "beta": 103.57}, "sites": [["K", "2a", 0.2078, 0, 0.445], ["Li", "2a", 0.2086, 0.8681, 0.8837], ["Fe", "2a", 0.2949, 0.3617, 0.1061], ["Cl", "2a", 0.0208, 0.0271, 0.0881], ["Cl", "2a", 0.1185, 0.494, 0.3198], ["Cl", "2a", 0.4131, 0.6859, 0.7062], ["Cl", "2a", 0.4599, 0.1871, 0.8916]], "relaxed_in": "r²SCAN+U+rVV10 (U = 2.5 eV on Fe)", "starting_structure": "a calculated one from the Alexandria database"}, "values": {"sites": {"K": {"Vzz_1e21_V_per_m2": -1.92, "asymmetry": 0.26, "isotope": "39K", "quadrupole_coupling_size_MHz": 2.8, "highest_NQR_line_MHz": 1.41}, "Li": {"Vzz_1e21_V_per_m2": 0.028, "asymmetry": 0.18, "isotope": "7Li", "quadrupole_coupling_size_MHz": 0.027, "highest_NQR_line_MHz": 0.014}, "Fe": {"Vzz_1e21_V_per_m2": 17.7, "asymmetry": 0.26}, "Cl1": {"Vzz_1e21_V_per_m2": 8.28, "asymmetry": 0.16, "Vzz_axis": "at 16° to its shortest bond (to Fe)", "isotope": "35Cl", "quadrupole_coupling_size_MHz": 16.4, "highest_NQR_line_MHz": 8.22}, "Cl2": {"Vzz_1e21_V_per_m2": 6.27, "asymmetry": 0.22, "Vzz_axis": "towards a neighbouring Fe", "isotope": "35Cl", "quadrupole_coupling_size_MHz": 12.4, "highest_NQR_line_MHz": 6.25}, "Cl3": {"Vzz_1e21_V_per_m2": 7.19, "asymmetry": 0.71, "Vzz_axis": "towards a neighbouring Fe", "isotope": "35Cl", "quadrupole_coupling_size_MHz": 14.2, "highest_NQR_line_MHz": 7.68}, "Cl4": {"Vzz_1e21_V_per_m2": 8.04, "asymmetry": 0.26, "Vzz_axis": "at 78° to its shortest bond (to Li)", "isotope": "35Cl", "quadrupole_coupling_size_MHz": 15.9, "highest_NQR_line_MHz": 8.02}}}, "ground_state": {"method": "r²SCAN+U+rVV10", "program": "dft", "energy_above_hull_meV_per_atom": 67, "magnetic_order": "antiferromagnetic"}, "notes_on_the_results": {"notes": ["By Löwdin's projections, Cl1's p orbital along the axis of Vzz holds 1.82 electrons, and the two across it 1.93 each on average; Cl3's p orbital along the axis of Vzz holds 1.83 electrons, and the two across it 1.94 each on average; Cl4's p orbital along the axis of Vzz holds 1.82 electrons, and the two across it 1.93 each on average. These counts move charge from anions to cations, so they compare only between sites with like neighbours, and to about 0.03 electron. In our tests an imbalance of under 0.2 electron followed the gradient poorly.", "The remaining notes are on the crystal's structure and ground state.", "The crystal's relaxation began in space group P2_1/m with 14 atoms in the primitive cell, and didn't keep that symmetry.", "The electrons with a U may settle in several states, and this is the lowest that a search found in this cell."]}, "run_times": {"this_property": ["r²SCAN+U+rVV10 single point with electric field gradients (14 atoms, 120 k-points, spin-polarised): 70 s on 16 vCPUs (Intel Xeon).", "r²SCAN+U+rVV10 single point (14 atoms, 120 k-points, spin-polarised): 50 s on 16 vCPUs (AMD EPYC).", "Together these used 32 vCPU-minutes."]}}